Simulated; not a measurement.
{"formula": "BaRhSn2", "space_group": "Cmcm", "property": "Bader charges", "method": {"name": "r²SCAN, with Bader's analysis of the density", "program": "our DFT code", "known_error": "In our tests on over 100 crystals, our DFT code's and VASP's mean charges of an element differed by 0.01 e in the median, and by about 0.3 e at most, in perchlorates, where our DFT code's match a calculation with all the electrons."}, "notes": ["A Bader charge is not an oxidation state: in a salt it's usually smaller, and in an alloy it also counts how the atoms share the space.", "Our own script averages the atoms' charges, and gives any maximum of the density on a bond between two like atoms of a non-metal or metalloid to those atoms.", "Electrons between the atoms, as in an electride, count as an atom's unless the density has a maximum there.", "The values leave out spin–orbit coupling."], "structure": {"cell": {"a": 4.402, "b": 12.691, "c": 7.693}, "sites": [["Ba", "4c", 0, 0.0513, 0.25], ["Rh", "4c", 0, 0.7818, 0.25], ["Sn", "8f", 0, 0.3313, 0.0528]], "relaxed_in": "r²SCAN", "starting_structure": "a calculated one from the Alexandria database"}, "values": {"mean_charges_e": {"Ba": 1.23, "Rh": -1.02, "Sn": -0.1}, "mean_basin_volumes_Å3": {"Ba": 28.2, "Rh": 23.3, "Sn": 28.0}}, "ground_state": {"method": "r²SCAN", "program": "our DFT code", "energy_above_hull_meV_per_atom": 0, "magnetic_order": "none"}, "run_times": {"this_property": ["Our DFT code, r²SCAN single point with Bader charges (8 atoms, 432 k-points): 40 s on 4 vCPUs (AMD EPYC)."]}}